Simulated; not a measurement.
{"formula": "Ca8AsP3I4", "space_group": "R-3m", "property": "point defect", "of": {"defect": "As vacancy"}, "method": {"name": "HSE06 supercell at one k-point, with the atoms held where r²SCAN+rVV10 left them after a search in PBEsol, and corrected for its size", "program": "VASP 6.6.1, with our DFT code for the band gap and the permittivities, and pydefect 0.10.1 for the correction", "known_error": "Seven anion vacancies' levels were 0.5 eV from measured ones on average."}, "notes": ["Charges from +3 to +1 were calculated, in a supercell of 64 atoms whose images lie 12.4 Å apart. There, at one mean-value k-point, away from Γ, VASP relaxed six defect structures with PBEsol, and then, with r²SCAN+rVV10, the best at each charge that the defect held. A relaxation stops, often at its first step in the second functional, once it is predicted to gain under 4 meV more in the first or 8 meV in the second, and that gain is counted. One that runs out of steps may have up to 50 meV left. The size correction (after Kumagai and Oba) uses a static permittivity of 9.9 to 11.7 by axis.", "The remaining notes are on the crystal's structure and ground state.", "The gap in r²SCAN+rVV10 is typically 20 to 30% too narrow, by our tests."], "caution": "Some of these results are doubtful; see the notes after them.", "structure": {"cell": {"a": 8.6, "c": 22.118}, "sites": [["Ca", "6c", 0, 0, 0.2697], ["Ca", "18h", 0.1648, 0.8352, 0.6026], ["As", "3a", 0, 0, 0], ["P", "9e", 0.5, 0, 0], ["I", "3b", 0, 0, 0.5], ["I", "9d", 0.5, 0, 0.5]], "relaxed_in": "r²SCAN+rVV10", "starting_structure": "a calculated one from the Alexandria database"}, "values": {"host_band_gap_eV": 2.27, "stable_charges": [2, 1, 0], "further_charges_may_be_stable": true, "transition_levels": [{"charges": "+2/+1", "above_valence_band_eV": 0.9, "below_conduction_band_eV": 1.37}, {"charges": "+1/0", "above_valence_band_eV": null, "below_conduction_band_eV": null}]}, "ground_state": {"method": "r²SCAN+rVV10", "program": "our DFT code", "energy_above_hull_meV_per_atom": 1, "magnetic_order": "none"}, "notes_on_the_results": {"notes": ["VASP then ran HSE06 on three of the defect's structures and on the perfect cell, with the atoms held. Those are the states that were stable in r²SCAN or might become so, and the hybrid hasn't tested any other charge. The valence-band top is the perfect cell's highest level, moved by r²SCAN's step from its k-point to the true top, and the gap of 2.3 eV is HSE06's by our DFT code. These values leave out spin–orbit coupling, which narrows the ground state's gap by 0.06 eV.", "As the Fermi level rises through the gap, the defect's charge goes from +2 to +1, then 0. (+2/+1) lies 0.90 eV above the valence-band top and 1.37 eV below the conduction-band bottom. (+1/0) isn't settled: at a charge of 0, its electron might trap itself in so polar a crystal, and no distortion that would trap it was calculated. It isn't known whether the defect can turn negative.", "Counting from the valence-band top, the study from r²SCAN+rVV10's energies, in the same gap, has (+2/+1) at 0.92 eV; (+1/0) not settled.", "At a charge of +2, with one unpaired electron, its 6 nearest Ca (at first 2.88 Å away) move about 0.15 Å outwards. At a charge of +1, its 6 nearest Ca (at first 2.88 Å away) move by under 0.05 Å on average.", "The study in r²SCAN has these doubts, which the hybrid hasn't tested. With the Fermi level at the valence-band top, I on As's site and a distant vacancy of I together cost 0.8 eV less, so there this vacancy may turn into such a pair."]}, "run_times": {"this_property": ["Our DFT code, r²SCAN single point, 2 runs (16 atoms): 11 s (25 k-points) and 24 s (108 k-points) on 4 vCPUs (Intel Xeon).", "Our DFT code, r²SCAN single point with band energies (16 atoms, 25 k-points, bands at 35 k-points): 10 s on 16 vCPUs (Intel Xeon).", "Our DFT code, r²SCAN single point with band energies, 2 runs (16 atoms): 10 s (25 k-points, bands at 3 k-points) and 22 s (50 k-points, bands at 4 k-points) on 4 vCPUs (Intel Xeon).", "Our DFT code, HSE06 single point (16 atoms, 25 k-points): 54 s on 16 vCPUs (Intel Xeon).", "Our DFT code, r²SCAN DFPT Γ-point phonons, permittivity and Born charges with their ground state (16 atoms, 50 k-points, further k-points of its own for the field's response): 1.8 min on 16 vCPUs (Intel Xeon).", "pydefect, finite-size charge corrections, 12 runs: 2 to 3 s each on 4 vCPUs (AMD EPYC), summing to 26 s.", "Its runs, timed or not, include those on the perfect crystal, and the semilocal search for the defect's structures."]}}